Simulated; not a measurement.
{"formula": "MgV2O2(PO4)2", "space_group": "P1", "property": "band gap", "method": {"name": "HSE06, without phonons or spin–orbit coupling", "program": "dft", "known_error": "In our tests on seven magnetic oxides of Ti or V, HSE06's gap was 0.9 to 2.2 eV wider than the measured one."}, "notes": ["The least direct gap is taken within one spin.", "HSE06's band edges were sought on its k-mesh, at points where the ground state's bands lie at or near their edges, and where its own levels pointed to a narrower gap. So a place that symmetry doesn't fix is usually taken from those bands, and is only rough.", "Excitations within a partly filled d shell can absorb light far below this gap.", "Coordinates of k are in the reciprocal axes of the conventional cell.", "The remaining notes are on the crystal's structure and ground state.", "r²SCAN+U can choose the wrong magnetic order, or give one to a crystal that really has none.", "A U can give moments to a compound with one d electron that really has none, as it does the metal SrVO₃, and VO₂, whose ions really pair."], "caution": "The crystal's structure or ground state is in some doubt; see the notes after the results.", "values": {"band_gap_eV": 2.5, "gap_type": "indirect, but nearly direct", "valence_top_at": "near k = (0.46, 0.48, −0.58)", "conduction_bottom_at": "zone-boundary point k = (0, 0.5, 0)", "least_direct_gap_eV": 2.53, "least_direct_gap_at": "zone-boundary point k = (0, 0.5, 0)", "sizes_of_the_largest_moments_within_atomic_spheres_μB": {"V": 0.75}}, "structure": {"cell": {"a": 5.191, "b": 5.318, "c": 6.967, "alpha": 107.39, "beta": 107.39, "gamma": 97.47}, "sites": [["Mg", "1a", 0, 0, 0], ["V", "1a", 0.7465, 0.3701, 0.7959], ["V", "1a", 0.7431, 0.4009, 0.308], ["P", "1a", 0.08, 0.0162, 0.5346], ["P", "1a", 0.4232, 0.7467, 0.0335], ["O", "1a", 0.0549, 0.7128, 0.4342], ["O", "1a", 0.1155, 0.6382, 0.8826], ["O", "1a", 0.3809, 0.1558, 0.6813], ["O", "1a", 0.4276, 0.0519, 0.1293], ["O", "1a", 0.4903, 0.6052, 0.1947], ["O", "1a", 0.6312, 0.7173, 0.9126], ["O", "1a", 0.6759, 0.4284, 0.5303], ["O", "1a", 0.8449, 0.3234, 0.0402], ["O", "1a", 0.906, 0.0606, 0.6851], ["O", "1a", 0.985, 0.1319, 0.353]], "relaxed_in": "r²SCAN+U (U = 1 eV on V)", "starting_structure": "a calculated one from the Materials Project"}, "ground_state": {"method": "r²SCAN+U", "program": "dft", "energy_above_hull_meV_per_atom": 33, "band_gap_eV": 0.98, "magnetic_order": "ferromagnetic", "kind_of_order_is_decided_in_this_method": false}, "notes_on_the_results": {"notes": ["Both edges belong to the majority spin.", "The remaining notes are on the crystal's structure and ground state.", "The crystal lies 33 meV per atom above another structure of this formula, one built by analogy with a form of NiV₂P₂O₁₀, in space group P2_1/c.", "The magnetic order is undecided, since the lowest states are too close to rank with confidence.", "The gap depends on the order: in r²SCAN+U and on the same k-points, another state, with opposed spins and no net moment, has a gap that is 0.18 eV wider."]}, "run_times": {"this_property": ["HSE06 single point with band energies (15 atoms, 45 k-points, bands at 11 k-points, spin-polarised): 53 s on 16 vCPUs (AMD EPYC)."]}}